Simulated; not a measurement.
{"formula": "Ta2O3(TeO3)2", "space_group": "P2_1/c", "property": "point defect", "of": {"defect": "W on Ta's site", "site": ["Ta", "4e", 0.3671, 0.0042, 0.5986]}, "method": {"name": "r²SCAN supercell at one k-point, searched from several starting structures in PBEsol, relaxed in VASP, given its energies by single points in our DFT code, corrected for its size, and set against HSE06's band edges", "program": "VASP 6.6.1 for the supercells' structures, with our DFT code for their energies, our DFT code for the band edges and the permittivity, and pydefect 0.10.1 for the correction", "known_error": "Twenty donors' levels were 0.15 eV from measured ones on average, but the seven deeper than 0.1 eV were 0.4 off and the worst 1.4; formation energies were 0.5 eV off for Schottky and Frenkel pairs, nearly all in halides, and a like calculation of neutral oxygen vacancies was 0.8 eV off. All those tests but the oxygen vacancies' had VASP's energies for the supercells, and not our DFT code's. The cells weren't relaxed again in our DFT code, which would usually change the energies only slightly. A capture's relaxation and emission peak are more sensitive to that."}, "notes": ["Spin–orbit coupling is left out, though it is strong in the 5d shell of W, so any level or spin that involves that shell is less sure.", "The remaining notes are on the crystal's structure and ground state.", "In a wide-gap oxide of Ti, V, Nb, Ta, Mo or W, the gap in r²SCAN is typically 0 to 15% below the measured edge of absorption, by our tests."], "caution": "Some of these results are doubtful; see the notes after them.", "values": {"host_band_gap_eV": 4.67, "stable_charges": [1, -1, -2, -3], "further_charges_may_be_stable": true, "transition_levels": [{"charges": "+1/-1", "above_valence_band_eV": 3.7, "below_conduction_band_eV": 0.97}, {"charges": "-1/-2", "above_valence_band_eV": 3.91, "below_conduction_band_eV": 0.76}, {"charges": "-2/-3", "above_valence_band_eV": 4.26, "below_conduction_band_eV": 0.41}], "formation_energy_with_fermi_level_at_valence_band_top_eV": {"+1": -2.57, "0": 1.17, "-1": 4.83, "-2": 8.74, "-3": 13.0}, "formation_energy_with_fermi_level_in_mid_gap_eV": -0.24, "growth_for_these_energies": {"favours_the_defect": "most", "chemical_potentials_from_elements_at_0_K_eV": {"W": -4.46, "Ta": -6.95}, "in_equilibrium_with": ["elemental Te", "solid Ta₂Te₄O₁₃ (structure by analogy)", "solid WO₃ from the Materials Project"]}, "unpaired_electrons": {"+1": 0, "-1": null, "-2": 1, "-3": 0}, "capture_of_a_carrier": {"charge_before": -1, "captures": "hole", "zero_phonon_line_eV": 3.67, "relaxation_energy_eV": 0.94, "mean_phonon_energy_meV": 60, "huang_rhys_factor": null, "classical_barrier_to_nonradiative_capture_eV": 1.96, "emission_peak_if_radiative_eV": 2.72, "emission_width_at_300_K_eV": 0.62}}, "structure": {"cell": {"a": 7.155, "b": 7.557, "c": 14.731, "beta": 102.78}, "sites": [["Ta", "4e", 0.0538, 0.2011, 0.9329], ["Ta", "4e", 0.3671, 0.0042, 0.5986], ["Te", "4e", 0.1292, 0.6367, 0.8162], ["Te", "4e", 0.461, 0.064, 0.8338], ["O", "2a", 0, 0, 0], ["O", "2d", 0.5, 0, 0.5], ["O", "4e", 0.0946, 0.5923, 0.6886], ["O", "4e", 0.1142, 0.0977, 0.3531], ["O", "4e", 0.1751, 0.6705, 0.0526], ["O", "4e", 0.2076, 0.196, 0.5439], ["O", "4e", 0.2771, 0.0487, 0.7202], ["O", "4e", 0.2845, 0.065, 0.9104], ["O", "4e", 0.3986, 0.657, 0.8327], ["O", "4e", 0.4803, 0.1914, 0.3284]], "relaxed_in": "r²SCAN", "starting_structure": "a measured one from the Crystallography Open Database"}, "ground_state": {"method": "r²SCAN", "program": "our DFT code", "energy_above_hull_meV_per_atom": 0, "magnetic_order": "none"}, "notes_on_the_results": {"notes": ["Charges from +1 to −3 were calculated, in a supercell of 104 atoms whose images lie 10.4 Å apart. There, at one mean-value k-point, away from Γ, VASP relaxed 24 defect structures with PBEsol, and then, with r²SCAN, the best at each charge that the defect held. A relaxation stops, often at its first step in the second functional, once it is predicted to gain under 4 meV more in the first or 8 meV in the second, and that gain is counted. One that runs out of steps may have up to 50 meV left. The size correction (after Kumagai and Oba) uses a static permittivity of 20 to 27 by axis. Of two sites it is on the one that is lowest at a charge of +1, by 0.12 eV in PBEsol. Its other charges were started only there, and on another site its levels may differ.", "Aligned by the mean electrostatic potential, HSE06's valence-band top lies 0.61 eV below r²SCAN's, and its conduction-band bottom 0.32 eV above r²SCAN's, whose gap is 3.74 eV with the supercell's settings. These values leave out spin–orbit coupling, which narrows the ground state's gap by 0.10 eV. Unless it is said below, a deep level stays put while those edges move, so its depth changes by that edge's shift.", "The formation energies and levels are from single points in our DFT code with r²SCAN, at the same k-point, on the structures that VASP relaxed: the perfect cell's and the defect's at charges of +1, 0, −1, −2 and −3. The elements' energies are our DFT code's too, as the chemical potentials are. The structures, the spins, the orbitals that decide which states count and the relaxation that follows a capture are VASP's. So are r²SCAN's own gap and band edges above, and the energy by which the perfect crystal traps a carrier, which therefore compares only roughly with the energies here.", "The level (+1/−1) takes more than one electron at once, but there the charge 0 lies 0.04 eV higher, so near that a negative U isn't shown.", "At a charge of +1, it has 6 O at 1.82 to 2.08 Å, where Ta had 6 O at 1.90 to 2.10 Å. At a charge of −1, it has 6 O at 1.75 to 2.08 Å, where Ta had 6 O at 1.90 to 2.10 Å, and one Te atom has moved 0.7 Å away from the defect's site. At a charge of −2, with one unpaired electron and 73% of the atoms' spin on one W, it has 6 O at 1.76 to 2.10 Å, where Ta had 6 O at 1.90 to 2.10 Å, and one Te atom has moved 0.7 Å away from the defect's site. At a charge of −3, it has 5 O at 1.75 to 2.05 Å, where Ta had 6 O at 1.90 to 2.10 Å (of which 1 O is now 2.41 Å away), and 3 O atoms have moved 0.7 to 0.9 Å off their sites.", "At a charge of −1 the defect can capture a hole from the valence-band top, which frees 3.67 eV. The atoms then move, and give 0.94 eV to phonons, so the emission peaks at 2.72 eV. Of that relaxation, 0.21 eV is the correction for the cell's size, mostly for the ions' polarisation beyond it. The motion and its forces are only those within the cell. By the forces that set off that motion, the phonons' mean energy is 60 meV, and so the Huang–Rhys factor is 16. That makes the band 0.56 eV wide at half its height in the cold, and 0.62 eV at 300 K. The two states' parabolas cross 2.0 eV up, which is the classical barrier to capture without light. Any error in HSE06's gap passes into these energies. This capture is at the level (0/−1), 3.67 eV above the valence-band top and 1.01 eV below the conduction-band bottom. That isn't among the levels above, since the state at a charge of 0 misses being stable by 0.04 eV where it comes nearest. In that state, with one unpaired electron and 72% of the atoms' spin on one W, it has 6 O at 1.82 to 2.10 Å, where Ta had 6 O at 1.90 to 2.10 Å. Stiff modes rule the phonons' mean energy, and far softer ones may rule the atoms' motion, so that Huang–Rhys factor can't be trusted. This isn't the light of a transition within W's own d or f shells, which wasn't calculated. The hole is taken from its band's edge, though by this method it first traps itself in this crystal, by 0.71 eV, which would lower the zero-phonon line by as much. In our tests in GaN, this method's emission peaks were 0.15 to 0.9 eV too low.", "Where W has a partly filled d or f shell, its levels are less sure, since r²SCAN misplaces such a shell. The spin isn't settled, since with two unpaired electrons the charge of −1 lies only about 0.12 eV higher than with none.", "O₂ is taken as no richer than at 1000 K and 1 bar, and all else is at 0 K. With the Fermi level less than 2.57 eV above the valence-band top, or less than 0.34 eV below the conduction-band bottom, its energy is below zero, so it would form until it had pushed the Fermi level back.", "By this method, the last electron at a charge of −3 is bound hardly more deeply, if at all, than one that traps itself in the perfect crystal, which gains 0.43 eV with its self-interaction avoided. So it may belong or pass to the host, and that charge may not be stable. Each charge's spin was chosen at a k-point that splits degenerate levels, and in PBEsol unless another came close there, so a higher one may be the true one. Only the nearest neighbours are listed, so longer bonds may be left out. In such a compound of Ta, HSE06's gap may be too wide as well as too narrow, and the levels' depths err with it. The edges' error also passes into the formation energies of charged states, and of those with a shallow or localised carrier."]}, "run_times": {"this_property": ["Our DFT code, r²SCAN single point (52 atoms, 18 k-points): 15 s on 16 vCPUs (Intel Xeon).", "Our DFT code, HSE06 single point with band energies (52 atoms, 8 k-points, bands at 2 k-points): 2.1 min on 32 vCPUs (AMD EPYC).", "Our DFT code, r²SCAN single point with band energies (52 atoms, 24 k-points, bands at 4 k-points): 11 s on 16 vCPUs (AMD EPYC).", "Our DFT code, r²SCAN DFPT Γ-point phonons, permittivity and Born charges with their ground state (52 atoms, 18 k-points, further k-points of its own for the field's response): 2.8 min on 16 vCPUs (AMD EPYC).", "pydefect, finite-size charge corrections, 29 runs: 1 to 3 s each on 4 vCPUs (AMD EPYC), summing to 58 s.", "Our DFT code, r²SCAN single point, 6 runs (104 atoms, 1 k-point): from 70 s to 3.1 min (spin-polarised, charged cell) on 4 vCPUs (Intel Xeon), summing to 10 min.", "Its runs, timed or not, include those on the perfect crystal, and any on an element, but not those behind its hull of competing phases."]}}